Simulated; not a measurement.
{"formula": "Ba2HfZrN4", "space_group": "P4mm", "property": "orbital make-up of the electronic states", "method": {"name": "r²SCAN, with Löwdin's projections of the states", "program": "our DFT code", "known_error": "In our tests on 61 crystals, our DFT code and VASP agreed within 0.05 eV on a centre and 1 point on a share nine times in ten, but another choice of orbitals often changes a share by 10 to 60% of itself, and typically moves a centre by 0.1 eV, or by 0.3 for an early metal's d and 0.7 for a metal's p."}, "notes": ["Our DFT code projects the states on free atoms' orbitals, made orthogonal by Löwdin's method, and our own script averages over energy, so counts and shares are approximate.", "A shell's centre is the mean energy of the middle 80% of its filled states, over all its element's atoms, and its marks are the means around their 10% and 90% points. Its count includes its share of the bonds, so a formally empty shell has one too.", "What a shell has below the lowest energy that is counted, as in the 2s bands of N, O and F, is left out, so its count can be short.", "Energies are from the valence-band top, and states are counted down to −12 eV, or −17 for Ba 5p. A shell may have gaps between its marks, so its centre is a mean and needn't be a level. Weight in a distant band can pull a mark far out, and the centre too.", "The shares of the highest filled and the lowest empty state are means over any states that are degenerate with them. Those within 0.3 eV can differ, since a flatter band nearby can outweigh that state.", "The rest of the states lies in shells that aren't named, such as most elements' outer s, or in no orbital, as between the atoms. Most metals' empty p shells aren't projected on, so their neighbours' counts and shares take in part of that weight.", "The empty d shell of Ba is projected on for the shares, and not for the counts.", "The d shell of Ba is wide enough to take in part of the neighbours' states, so its weight in the filled states can be too high.", "These states are calculated without spin–orbit coupling, which would split Ba 5p and Hf 5d.", "The remaining notes are on the crystal's structure and ground state.", "The gap in r²SCAN is typically 20 to 30% too narrow, by our tests."], "values": {"filled_shells": {"Ba 5p": {"electrons_per_atom": 5.9, "centre_eV": -12.24, "lower_mark_eV": -13.4, "upper_mark_eV": -11.1}, "Hf 5d": {"electrons_per_atom": 2.2, "centre_eV": -2.68, "lower_mark_eV": -5.2, "upper_mark_eV": -1.0}, "Zr 4d": {"electrons_per_atom": 2.3, "centre_eV": -2.66, "lower_mark_eV": -5.1, "upper_mark_eV": -1.0}, "N 2p": {"electrons_per_atom": 4.3, "centre_eV": -1.79, "lower_mark_eV": -3.7, "upper_mark_eV": -0.6}}, "shares_within_0.3_eV_of_the_valence_band_top_percent": {"N 2p": 85, "Ba 5d": 4, "Hf 5d": 3, "Zr 4d": 2, "the rest": 6}, "shares_within_0.3_eV_of_the_conduction_band_bottom_percent": {"Zr 4d": 51, "Hf 5d": 40, "N 2p": 5, "Ba 5d": 2, "the rest": 1}, "shares_of_the_highest_filled_state_percent": {"N 2p": 92, "Ba 5d": 1, "Hf 5d": 1, "the rest": 6}, "shares_of_the_lowest_empty_state_percent": {"Zr 4d": 54, "Hf 5d": 43, "Ba 5d": 2, "the rest": 1}}, "structure": {"cell": {"a": 4.15, "c": 8.404}, "sites": [["Ba", "1a", 0, 0, 0], ["Ba", "1b", 0.5, 0.5, 0.3034], ["Hf", "1a", 0, 0, 0.5603], ["Zr", "1b", 0.5, 0.5, 0.7336], ["N", "1a", 0, 0, 0.3248], ["N", "1b", 0.5, 0.5, 0.9701], ["N", "2c", 0.5, 0, 0.6427]], "relaxed_in": "r²SCAN", "starting_structure": "a calculated one from the Open Quantum Materials Database"}, "ground_state": {"method": "r²SCAN", "program": "our DFT code", "energy_above_hull_meV_per_atom": 0, "magnetic_order": "none"}, "notes_on_the_results": {"notes": ["The highest energy at which Ba 5p holds most of the states is −11.89 eV, and the next band begins 0.05 eV above that."]}, "run_times": {"this_property": ["Our DFT code, r²SCAN single point with density of states, 2 runs (8 atoms, 108 k-points, 1,372-point k-mesh for the density of states): 14 s each on 16 vCPUs (AMD EPYC).", "Of these, the runs added for the analysis of the shells (methods run: r²SCAN) used 3.7 vCPU-minutes.", "Of these, the runs added for the analysis of the band edges (methods run: r²SCAN) used 3.7 vCPU-minutes.", "A calculation may also rest on runs that weren't added for it."]}}